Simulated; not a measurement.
{"formula": "La3Zn2In2", "space_group": "C2/m", "property": "Bader charges", "method": {"name": "r²SCAN, with Bader's analysis of the density", "program": "our DFT code", "known_error": "In our tests on over 100 crystals, our DFT code's and VASP's mean charges of an element differed by 0.01 e in the median, and by about 0.3 e at most, in perchlorates, where our DFT code's match a calculation with all the electrons."}, "notes": ["Sites are numbered by element in the order of the structure's list, and are given only where an element's atoms differ by 0.05 e or more.", "A Bader charge is not an oxidation state: in a salt it's usually smaller, and in an alloy it also counts how the atoms share the space.", "Our own script averages the atoms' charges, and gives any maximum of the density on a bond between two like atoms of a non-metal or metalloid to those atoms.", "Electrons between the atoms, as in an electride, count as an atom's unless the density has a maximum there."], "caution": "The crystal's structure or ground state is in some doubt; see the notes after the results.", "structure": {"cell": {"a": 12.472, "b": 4.027, "c": 8.677, "beta": 113.71}, "sites": [["La", "2a", 0, 0, 0], ["La", "4i", 0.1979, 0, 0.6572], ["Zn", "4i", 0.3138, 0, 0.0579], ["In", "4i", 0.4713, 0, 0.6601]], "relaxed_in": "r²SCAN", "starting_structure": "a calculated one from the Alexandria database"}, "values": {"mean_charges_e": {"La": 1.25, "Zn": -0.77, "In": -1.11}, "charges_of_unlike_sites_e": {"La1": 1.33, "La2": 1.21}, "mean_basin_volumes_Å3": {"La": 27.2, "Zn": 23.4, "In": 35.5}}, "ground_state": {"method": "r²SCAN", "program": "our DFT code", "energy_above_hull_meV_per_atom": 61, "magnetic_order": "ferromagnetic", "kind_of_order_is_decided_in_this_method": false}, "notes_on_the_results": {"notes": ["The remaining notes are on the crystal's structure and ground state.", "Started from a learned potential's guess instead, DFT relaxes the crystal into another form, with space group C2/m and 28.24 Å³ per atom, which is 9 meV per atom lower, and which the energy above the hull doesn't count.", "The magnetic order is undecided, since a rougher run with opposed spins, which are slight within the atomic spheres, ended near or below parallel spins and wasn't followed up. DFT often gives a metal weak moments that the real one lacks, so this one's may not be real."]}, "run_times": {"this_property": ["Our DFT code, r²SCAN single point with Bader charges (7 atoms, 480 k-points, spin-polarised): 54 s on 16 vCPUs (AMD EPYC)."]}}